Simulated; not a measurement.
{"formula": "MnFeSi", "space_group": "P-62m", "property": "shifts of the vibrations at Γ with pressure", "method": {"name": "harmonic modes at Γ, from force constants by displacements in r²SCAN, in cells with 2% less and more volume, with the shape and atoms relaxed, in the same magnetic order", "program": "The DFT code, with our own scripts for the modes and their slopes", "known_error": "In our only test on a metal, Sb, the slope was nearly twice the measured one, while in 14 insulators without moments, half of 62 measured slopes, all under 10 cm⁻¹ per GPa, were met within 0.4."}, "notes": ["A Grüneisen parameter is −d ln ν/d ln V, and a slope is that times the frequency over the bulk modulus, both at zero pressure and 0 K.", "In our tests, two codes' Grüneisen parameters differed by up to 0.15 for lines above 170 cm⁻¹, and mostly by up to 0.4 for those from 90 to 150, and none under 90 was compared. For a line near 90 cm⁻¹ that pressure softens fast, they were −5.9 and −4.4.", "In our tests on 20 non-magnetic metals in r²SCAN, 1.5 times the k-points along each axis changed the highest line's Grüneisen parameter by 3% or less in 18, and by 10 and 14% in the other two.", "The k-points can move a metal's low modes far: in our tests a denser mesh raised one by half in one metal, and made a large imaginary one real in another.", "The remaining notes are on the crystal's structure and ground state.", "r²SCAN puts the magnetic metals Cr, Fe and Co too low in energy beside many of their compounds, so one that has been made can seem unstable, most of all where that element is among its competing phases.", "r²SCAN can give a metal moments that are too large, or that the real one lacks, and can choose the wrong order.", "r²SCAN's large moments on Mn made several metals' volumes over 5% too large in our tests."], "caution": "Some of these results are doubtful; see the notes after them.", "structure": {"cell": {"a": 6.389, "c": 3.075}, "sites": [["Mn", "3f", 0.3907, 0, 0], ["Fe", "3g", 0.7318, 0, 0.5], ["Si", "1a", 0, 0, 0], ["Si", "2d", "1/3", "2/3", 0.5]], "relaxed_in": "r²SCAN", "starting_structure": "a calculated one from the Open Quantum Materials Database"}, "values": {"highest_mode_slope_cm-1_per_GPa": 3.4, "highest_mode_gruneisen_parameter": 1.36, "least_gruneisen_parameter_of_modes_from_50_cm-1": 1.06, "modes": [{"frequency_cm-1": 138, "symmetry": "E′", "allowed_in": "Raman and infrared", "gruneisen_parameter": 2.8, "slope_cm-1_per_GPa": 2.3, "kinetic_energy_and_motion": "Mn 78%"}, {"frequency_cm-1": 160, "symmetry": "A2″", "allowed_in": "infrared", "gruneisen_parameter": 3.3, "slope_cm-1_per_GPa": 3.1, "kinetic_energy_and_motion": "Fe 43%, Mn 38%, Si 19%"}, {"frequency_cm-1": 167, "symmetry": "A2′", "allowed_in": "neither Raman nor infrared", "gruneisen_parameter": 1.5, "slope_cm-1_per_GPa": 1.5, "kinetic_energy_and_motion": "Mn 77%, Fe 23%"}, {"frequency_cm-1": 187, "symmetry": "E″", "allowed_in": "Raman", "gruneisen_parameter": 2.6, "slope_cm-1_per_GPa": 2.9, "kinetic_energy_and_motion": "Mn 93%"}, {"frequency_cm-1": 193, "symmetry": "A1′", "allowed_in": "Raman", "gruneisen_parameter": 2.44, "slope_cm-1_per_GPa": 2.8, "kinetic_energy_and_motion": "Mn 99%"}, {"frequency_cm-1": 212, "symmetry": "E″", "allowed_in": "Raman", "gruneisen_parameter": 1.56, "slope_cm-1_per_GPa": 2.0, "kinetic_energy_and_motion": "Fe 93%"}, {"frequency_cm-1": 217, "symmetry": "E′", "allowed_in": "Raman and infrared", "gruneisen_parameter": 1.53, "slope_cm-1_per_GPa": 2.0, "kinetic_energy_and_motion": "Fe 64%, Si 22%"}, {"frequency_cm-1": 248, "symmetry": "E′", "allowed_in": "Raman and infrared", "gruneisen_parameter": 2.09, "slope_cm-1_per_GPa": 3.1, "kinetic_energy_and_motion": "Fe 50%, Mn 44%"}, {"frequency_cm-1": 253, "symmetry": "A2′", "allowed_in": "neither Raman nor infrared", "gruneisen_parameter": 1.63, "slope_cm-1_per_GPa": 2.5, "kinetic_energy_and_motion": "Fe 77%, Mn 23%"}, {"frequency_cm-1": 274, "symmetry": "A1′", "allowed_in": "Raman", "gruneisen_parameter": 1.73, "slope_cm-1_per_GPa": 2.8, "kinetic_energy_and_motion": "Fe 99%; stretches Fe–Si"}, {"frequency_cm-1": 291, "symmetry": "A1″", "allowed_in": "neither Raman nor infrared", "gruneisen_parameter": 1.06, "slope_cm-1_per_GPa": 1.8, "kinetic_energy_and_motion": "Si 100%"}, {"frequency_cm-1": 318, "symmetry": "A2″", "allowed_in": "infrared", "gruneisen_parameter": 1.29, "slope_cm-1_per_GPa": 2.4, "kinetic_energy_and_motion": "Si 78%, Mn 22%"}, {"frequency_cm-1": 368, "symmetry": "E′", "allowed_in": "Raman and infrared", "gruneisen_parameter": 2.21, "slope_cm-1_per_GPa": 4.8, "kinetic_energy_and_motion": "Si 78%, Mn 18%; stretches Fe–Si"}, {"frequency_cm-1": 379, "symmetry": "E′", "allowed_in": "Raman and infrared", "gruneisen_parameter": 1.67, "slope_cm-1_per_GPa": 3.8, "kinetic_energy_and_motion": "Si 83%, Fe 15%; stretches Fe–Si"}, {"frequency_cm-1": 413, "symmetry": "E′", "allowed_in": "Raman and infrared", "gruneisen_parameter": 1.65, "slope_cm-1_per_GPa": 4.0, "kinetic_energy_and_motion": "Si 78%, Fe 18%; stretches Fe–Si"}, {"frequency_cm-1": 421, "symmetry": "A2″", "allowed_in": "infrared", "gruneisen_parameter": 1.36, "slope_cm-1_per_GPa": 3.4, "kinetic_energy_and_motion": "Si 83%, Fe 17%; stretches Fe–Si"}], "bulk_modulus_GPa": 169, "percent_change_of_axes_for_1_percent_of_volume": {"a": 0.23, "c": 0.54}}, "ground_state": {"method": "r²SCAN", "program": "dft", "energy_above_hull_meV_per_atom": 12, "magnetic_order": "ferromagnetic"}, "notes_on_the_results": {"notes": ["If it's really a metal, free electrons largely hide the infrared lines.", "A separate calculation of its harmonic spectrum, by frozen waves, found no imaginary mode at its own wavevectors.", "The remaining notes are on the crystal's structure and ground state.", "The crystal lies 12 meV per atom above another structure of this formula, one built by analogy with a form of MnNiSi, in space group Pnma."]}, "run_times": {"this_property": ["r²SCAN relaxation in a fixed cell, 7 runs (9 atoms, 1,024 k-points, spin-polarised): from 18 s (1 step) to 33 s (3 steps) on 16 vCPUs (AMD EPYC), summing to 3.1 min.", "r²SCAN finite-difference Γ-point phonons with their ground state, 3 runs (9 atoms, 1,024 k-points, spin-polarised): 9.7 to 14 min each on 16 vCPUs, summing to 34 min.", "Together these used 9.9 vCPU-hours."]}}